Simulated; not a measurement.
{"formula": "C16H20N10O8Zn", "space_group": "P-1", "property": "Bader charges", "method": {"name": "r²SCAN+rVV10, with Bader's analysis of the density", "program": "our DFT code", "known_error": "In our tests on over 100 crystals, our DFT code's and VASP's mean charges of an element differed by 0.01 e in the median, and by about 0.3 e at most, in perchlorates, where our DFT code's match a calculation with all the electrons."}, "notes": ["Sites are numbered by element in the order of the structure's list, and are given only where an element's atoms differ by 0.05 e or more.", "A Bader charge is not an oxidation state: in a salt it's usually smaller, and in an alloy it also counts how the atoms share the space.", "Our own script averages the atoms' charges, and gives any maximum of the density on a bond between two like atoms of a non-metal or metalloid to those atoms.", "The remaining notes are on the crystal's structure and ground state.", "The gap in r²SCAN+rVV10 is typically 20 to 30% too narrow, by our tests."], "values": {"mean_charges_e": {"Zn": 1.4, "C": 0.53, "O": -1.27, "N": -0.61, "H": 0.32}, "charges_of_unlike_sites_e": {"C1": 0.54, "C2": 0.58, "C3": -0.02, "C4": 1.79, "C5": 0.01, "C6": -0.04, "C7": 1.02, "C8": 0.31, "N1": -1.33, "N2": -0.65, "N3": -0.35, "N4": -0.66, "N5": -0.06, "H1": 0.11, "H2": 0.1, "H3": 0.11, "H4": 0.62, "H5": 0.13, "H6": 0.65, "H7": 0.63, "H8": 0.63, "H9": 0.11, "H10": 0.13}, "mean_basin_volumes_Å3": {"Zn": 8.9, "C": 8.9, "O": 17.7, "N": 13.3, "H": 4.3}}, "structure": {"cell": {"a": 6.883, "b": 9.172, "c": 10.194, "alpha": 66.81, "beta": 76.25, "gamma": 81.66}, "sites": [["Zn", "1a", 0, 0, 0], ["C", "2i", 0.1013, 0.8079, 0.8007], ["C", "2i", 0.1643, 0.0715, 0.6736], ["C", "2i", 0.1655, 0.7733, 0.6759], ["C", "2i", 0.1815, 0.664, 0.1529], ["C", "2i", 0.232, 0.0476, 0.543], ["C", "2i", 0.2331, 0.8943, 0.545], ["C", "2i", 0.2966, 0.1809, 0.4088], ["C", "2i", 0.3786, 0.5752, 0.1935], ["O", "2i", 0.0347, 0.5896, 0.1709], ["O", "2i", 0.194, 0.8137, 0.0996], ["O", "2i", 0.2187, 0.1602, 0.9447], ["O", "2i", 0.4484, 0.8961, 0.216], ["N", "2i", 0.1014, 0.9544, 0.7997], ["N", "2i", 0.2932, 0.3302, 0.3999], ["N", "2i", 0.3639, 0.4055, 0.2599], ["N", "2i", 0.3667, 0.1701, 0.277], ["N", "2i", 0.408, 0.3135, 0.1836], ["H", "2i", 0.0466, 0.7161, 0.9047], ["H", "2i", 0.1609, 0.1889, 0.6764], ["H", "2i", 0.1584, 0.6531, 0.6829], ["H", "2i", 0.1571, 0.2635, 0.8904], ["H", "2i", 0.2856, 0.8712, 0.4455], ["H", "2i", 0.3443, 0.1374, 0.8812], ["H", "2i", 0.3496, 0.8858, 0.1651], ["H", "2i", 0.423, 1.0022, 0.2208], ["H", "2i", 0.4229, 0.6151, 0.269], ["H", "2i", 0.4934, 0.6021, 0.0941]], "relaxed_in": "r²SCAN+rVV10", "starting_structure": "a measured one from the Crystallography Open Database"}, "ground_state": {"method": "r²SCAN+rVV10", "program": "our DFT code", "energy_above_hull_meV_per_atom": 223, "magnetic_order": "none"}, "notes_on_the_results": {"notes": ["The basins leave out 10% of the cell, where the density is under 0.001 electrons per bohr³.", "The remaining notes are on the crystal's structure and ground state.", "Its volume ends 6% smaller than in the measured structure from which it began. The calculation leaves out thermal and zero-point expansion."]}, "run_times": {"this_property": ["Our DFT code, r²SCAN+rVV10 single point with Bader charges (55 atoms, 72 k-points): 37 s on 16 vCPUs (AMD EPYC)."]}}